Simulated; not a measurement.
{"formula": "LaVO4", "space_group": "P2_1/c", "property": "Raman spectrum", "method": {"name": "harmonic modes at Γ, from force constants, Born charges and Raman tensors by perturbation theory in r²SCAN, with Placzek's formula for a powder's areas at 532 nm and 300 K, off resonance", "program": "The DFT code, with our own scripts for the modes, their symmetries and their areas", "known_error": "In our tests on 40 insulators, half of 110 measured Raman lines were met within 1.4%, and nine in ten within 7%; the line of largest area was the one that is measured strongest in 8 of 10 crystals (whose spectra we took from memory), and no efficiency was set against a measured one."}, "notes": ["Strongest means of largest area. Widths aren't calculated, and a narrow line may stand taller.", "Only a few kinds of bond are examined in naming a mode's motion, so it may also stretch others.", "The remaining notes are on the crystal's structure and ground state.", "A real form can lie above another if it is made at high pressure or temperature. DFT can also misrank two forms, as r²SCAN puts rutile above anatase, and hcp Co above bcc.", "In our tests on thirteen oxides of pentavalent V, the gap in r²SCAN was from 13% narrower than the measured one to 30% wider, and more often wider."], "caution": "Some of these results are doubtful; see the notes after them.", "values": {"lines_allowed_by_symmetry": 36, "strongest_line_cm-1": 882, "strongest_line_percent_of_area": 28, "strongest_line_efficiency_1e-9_per_cm_per_sr": 370, "total_efficiency_1e-9_per_cm_per_sr": 1300, "lines": [{"frequency_cm-1": 68, "symmetry": "Bg", "area_percent_of_strongest": 6, "kinetic_energy_and_motion": "La 72%, O 22%"}, {"frequency_cm-1": 72, "symmetry": "Ag", "area_percent_of_strongest": 13, "kinetic_energy_and_motion": "La 77%"}, {"frequency_cm-1": 90, "symmetry": "Ag", "area_percent_of_strongest": "<1", "kinetic_energy_and_motion": "La 73%"}, {"frequency_cm-1": 101, "symmetry": "Bg", "area_percent_of_strongest": 1, "kinetic_energy_and_motion": "O 53%, La 28%, V 19%"}, {"frequency_cm-1": 105, "symmetry": "Ag", "area_percent_of_strongest": "<1", "kinetic_energy_and_motion": "La 86%"}, {"frequency_cm-1": 117, "symmetry": "Bg", "area_percent_of_strongest": 1, "kinetic_energy_and_motion": "La 78%, O 20%"}, {"frequency_cm-1": 128, "symmetry": "Bg", "area_percent_of_strongest": 2, "kinetic_energy_and_motion": "La 73%, V 16%"}, {"frequency_cm-1": 137, "symmetry": "Ag", "area_percent_of_strongest": 2, "kinetic_energy_and_motion": "O 61%, V 25%"}, {"frequency_cm-1": 145, "symmetry": "Ag", "area_percent_of_strongest": 6, "kinetic_energy_and_motion": "O 63%, V 21%, La 16%"}, {"frequency_cm-1": 156, "symmetry": "Ag", "area_percent_of_strongest": 2, "kinetic_energy_and_motion": "O 46%, V 37%, La 17%; shifts VO₄ groups"}, {"frequency_cm-1": 156, "symmetry": "Bg", "area_percent_of_strongest": "<1", "kinetic_energy_and_motion": "O 91%; turns VO₄ groups"}, {"frequency_cm-1": 186, "symmetry": "Bg", "area_percent_of_strongest": "<1", "kinetic_energy_and_motion": "O 49%, V 40%; shifts VO₄ groups"}, {"frequency_cm-1": 190, "symmetry": "Ag", "area_percent_of_strongest": 2, "kinetic_energy_and_motion": "O 78%, V 18%; stretches La–O"}, {"frequency_cm-1": 201, "symmetry": "Bg", "area_percent_of_strongest": 9, "kinetic_energy_and_motion": "O 55%, V 26%, La 20%; stretches La–O"}, {"frequency_cm-1": 227, "symmetry": "Bg", "area_percent_of_strongest": "<1", "kinetic_energy_and_motion": "O 73%, V 23%"}, {"frequency_cm-1": 227, "symmetry": "Ag", "area_percent_of_strongest": 2, "kinetic_energy_and_motion": "O 77%; turns VO₄ groups"}, {"frequency_cm-1": 239, "symmetry": "Bg", "area_percent_of_strongest": 4, "kinetic_energy_and_motion": "O 77%, V 16%; turns VO₄ groups"}, {"frequency_cm-1": 253, "symmetry": "Ag", "area_percent_of_strongest": 10, "kinetic_energy_and_motion": "O 97%; turns VO₄ groups"}, {"frequency_cm-1": 310, "symmetry": "Bg", "area_percent_of_strongest": 7, "kinetic_energy_and_motion": "O 94%; bends VO₄ groups"}, {"frequency_cm-1": 329, "symmetry": "Ag", "area_percent_of_strongest": 12, "kinetic_energy_and_motion": "O 85%, V 15%; bends VO₄ groups"}, {"frequency_cm-1": 331, "symmetry": "Bg", "area_percent_of_strongest": 15, "kinetic_energy_and_motion": "O 94%; bends VO₄ groups"}, {"frequency_cm-1": 348, "symmetry": "Ag", "area_percent_of_strongest": 25, "kinetic_energy_and_motion": "O 95%; bends VO₄ groups"}, {"frequency_cm-1": 368, "symmetry": "Ag", "area_percent_of_strongest": 81, "kinetic_energy_and_motion": "O 95%; bends VO₄ groups"}, {"frequency_cm-1": 394, "symmetry": "Ag", "area_percent_of_strongest": 11, "kinetic_energy_and_motion": "O 86%; bends VO₄ groups"}, {"frequency_cm-1": 402, "symmetry": "Bg", "area_percent_of_strongest": 4, "kinetic_energy_and_motion": "O 90%; bends VO₄ groups"}, {"frequency_cm-1": 425, "symmetry": "Bg", "area_percent_of_strongest": 5, "kinetic_energy_and_motion": "O 80%, V 20%; bends VO₄ groups"}, {"frequency_cm-1": 439, "symmetry": "Ag", "area_percent_of_strongest": 9, "kinetic_energy_and_motion": "O 77%, V 22%; bends VO₄ groups"}, {"frequency_cm-1": 439, "symmetry": "Bg", "area_percent_of_strongest": 1, "kinetic_energy_and_motion": "O 94%; bends VO₄ groups"}, {"frequency_cm-1": 781, "symmetry": "Ag", "area_percent_of_strongest": 5, "kinetic_energy_and_motion": "O 66%, V 34%; stretches V–O antisymmetrically"}, {"frequency_cm-1": 799, "symmetry": "Bg", "area_percent_of_strongest": 3, "kinetic_energy_and_motion": "O 66%, V 34%; stretches V–O antisymmetrically"}, {"frequency_cm-1": 802, "symmetry": "Ag", "area_percent_of_strongest": 5, "kinetic_energy_and_motion": "O 64%, V 36%; stretches V–O antisymmetrically"}, {"frequency_cm-1": 831, "symmetry": "Ag", "area_percent_of_strongest": 5, "kinetic_energy_and_motion": "O 71%, V 29%; stretches V–O antisymmetrically"}, {"frequency_cm-1": 852, "symmetry": "Bg", "area_percent_of_strongest": 2, "kinetic_energy_and_motion": "O 68%, V 31%; stretches V–O antisymmetrically"}, {"frequency_cm-1": 868, "symmetry": "Bg", "area_percent_of_strongest": "<1", "kinetic_energy_and_motion": "O 85%; stretches V–O"}, {"frequency_cm-1": 882, "symmetry": "Ag", "area_percent_of_strongest": 100, "kinetic_energy_and_motion": "O 98%; stretches V–O symmetrically"}, {"frequency_cm-1": 897, "symmetry": "Bg", "area_percent_of_strongest": 3, "kinetic_energy_and_motion": "O 80%, V 20%; stretches V–O"}], "optical_modes_by_where_symmetry_allows_them": {"Raman": "18Ag + 18Bg", "infrared": "17Au + 16Bu"}, "mean_electronic_permittivity": 4.2}, "structure": {"cell": {"a": 6.724, "b": 7.29, "c": 8.4, "beta": 125.73}, "sites": [["La", "4e", 0.1756, 0.1564, 0.2781], ["V", "4e", 0.3138, 0.6649, 0.1988], ["O", "4e", 0.1116, 0.6562, 0.6141], ["O", "4e", 0.1814, 0.0016, 0.7541], ["O", "4e", 0.3424, 0.6054, 0.0181], ["O", "4e", 0.391, 0.2202, 0.1183]], "relaxed_in": "r²SCAN", "starting_structure": "a measured one from the Crystallography Open Database"}, "measured": ["The measured highest Raman-active phonon that isn't an LO mode is 882 cm⁻¹, the highest of the Raman-active modes, at room temperature, by Raman scattering, on a single crystal (Errandonea et al., arXiv:1603.07095, 2016).", "A measured frequency includes anharmonicity, which a harmonic one leaves out, and a mode that the measurement doesn't see can lie higher."], "ground_state": {"method": "r²SCAN", "program": "dft", "energy_above_hull_meV_per_atom": 10, "magnetic_order": "none"}, "notes_on_the_results": {"notes": ["This crystal's measured lines, matched by symmetry and order, are from Errandonea et al. (arXiv:1603.07095; at 300 K).", "The line at 368 cm⁻¹ is 81% as strong as the strongest, so a small error could make them change places.", "In the vibration at 882 cm⁻¹, with the largest move of an atom taken as 0.1 Å, the first-order changes of length include +0.05 to +0.11 Å for V–O (1.69 to 1.72 Å long, and changing most at 1.69) and −0.07 to 0.00 Å for La–O (2.50 to 2.91 Å long, and changing most at 2.51).", "For the three strongest lines, the sites with at least 15% of the kinetic energy are: O3 (35%), O1 (27%) and O4 (23%) in the Ag line at 882 cm⁻¹; O2 (36%), O1 (26%), O3 (19%) and O4 (15%) in the Ag line at 368 cm⁻¹; O3 (49%), O2 (22%) and O1 (19%) in the Ag line at 348 cm⁻¹. An element's sites are numbered in the structure's order.", "A separate calculation of its harmonic spectrum, by frozen waves, found no imaginary mode at its own wavevectors.", "The remaining notes are on the crystal's structure and ground state.", "The crystal lies 10 meV per atom above another structure of this formula, one from the Materials Project in space group I4_1/amd."]}, "run_times": {"this_property": ["r²SCAN DFPT Γ-point phonons, permittivity and Born charges with their ground state (24 atoms, 36 k-points, further k-points of its own for the field's response): 1.7 min on 16 vCPUs (AMD EPYC).", "r²SCAN DFPT Raman tensors and χ⁽²⁾ with their ground state (24 atoms, 18 k-points, further k-points of its own for the field's response): 71 s on 16 vCPUs (AMD EPYC).", "Together these used 46 vCPU-minutes."]}}